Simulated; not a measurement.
{"property": "capture of carriers at a defect's level", "host": "crystalline InGaZnO₄, with Ga and Zn ordered in rows", "formula": "InGaZnO4", "space_group": "P2/m", "defect": "Sn on a site of In next to a vacancy of Ga", "symbol": "Sn_In–v_Ga", "level": "(+1/0)", "lies_on": "site 1 of In's 2 kinds (6 O at a mean 2.19 Å in the crystal)", "method": "Every value is calculated by DFT, and not measured, in our plane-wave PAW DFT code. Each is under its method's name: the screened hybrid HSE06; DD-r²SCAN, which is r²SCAN with a share of 1/ε∞ = 0.247 of unscreened exact exchange; the middle-range hybrid HISS; or plain r²SCAN, whose gap is too narrow. The cell has 168 sites, on r²SCAN's lattice, with one mean-value k-point and smooth cutoffs centred on 510 eV (HSE06 and HISS) and 540 eV (DD-r²SCAN and r²SCAN). Each charge's start came from a search of many sites, shapes and spins in r²SCAN and HSE06, on an earlier build. HSE06 relaxed those starts. To find two states that a downhill path joins, one charge's structure is then given the other charge and relaxed. Each method relaxed both states at those spins, and followed each along the line through the minima, with closed shells kept unpolarised. Lower electronic states were searched for at both minima's structures, and not at the other points. The points take a looser SCF tolerance than the default, which moved a test's energy by under 0.2 meV. Where the carrier leaves its orbital on the defect, the difference of the two curves is extended as a straight line. Levels have Kumagai and Oba's correction (Phys. Rev. B 89, 195205), and count from that method's own band edges. The ions beyond the cell are added, as a second vibration that a point charge displaces, to the relaxation energies, Huang–Rhys factors, light, barriers and cross-sections. Cross-sections follow Alkauskas, Yan and Van de Walle (Phys. Rev. B 90, 075202), on each method's anharmonic curves. All take HSE06's electron–phonon coupling with the bands within 26 meV of the edge, uncorrected for the cell's charge, and a point charge's Sommerfeld factor at HSE06's harmonic mean mass. That analysis is by our own code. There is no spin–orbit coupling, dispersion term, vibrational entropy or narrowing of the gap by vibrations.", "lab_check": {"result": "This kind missed most of the marks that were set before it was compared with measurements. Only its levels passed. The figures are HSE06's, mostly for Si, Ge and GaN, and no gate oxide or silicon nitride was checked.", "levels": "Passed in HSE06 and DD-r²SCAN, and missed in the other two. 55 of 57 were found, and missed by 0.13 eV on average (10% of the gap), and by up to 0.67. DD-r²SCAN's missed by 0.13, HISS's by 0.18 and r²SCAN's by 0.28. Differences within a host missed by 0.14 eV, which is 90% of their mean size, though those over 0.2 eV had the right sign in 93% of pairs. The only three in oxides (Ga₂O₃ and ZnO) were all about 0.4 eV too shallow (34 to 71% of their depth). HSE06's gaps of GaN and AlN are 8% too narrow, and the other hybrids' 5 to 16% too wide. Oxides' gaps may be further off.", "relaxation_energies": "Missed. 20 were too large by 0.17 eV on average (53% of the measured mean), as an offset and not a factor, and the other hybrids' were larger still. In GaN about 0.07 eV of that comes from how the measured ones are defined. Changes within a host were good to 28%, and those over 0.1 eV had the right sign in 96% of pairs. Ten phonon energies were 37% too low, largely as they leave out the ions beyond the cell.", "light": "Missed. All 16 energies were too low, by 0.45 eV on average (17%; DD-r²SCAN's missed by 12% and HISS's by 11%) and by up to 1.3 in ZnO, though changes over 0.2 eV within a host all had the right sign. Ten widths in GaN were within 11% on average, but their order was unreliable.", "cross_sections": "Missed badly. 30 of 44 got a value. The 16 that release under three times their relaxation energy were off by a median factor of 10, and by up to 10⁵. The other 14 were off by a median factor of about 6,000, and by up to 10¹⁰ or more, nearly all too low, as were all 7 at attractive centres.", "barriers": "Missed. The cross-sections' own had a value for only 11, which missed by 0.02 eV on average, or as much as their size. Of the 16 classical barriers on the curves, 8 were under 0.1 eV, and the rest were 0.12 to 2.3 eV. So a high barrier or a small cross-section here doesn't show that the real capture is slow."}, "known_error": "A random sample, of 69 levels of 25 defects, was repeated in HSE06 in a cell about twice as large, at one k-point. In gaps over 2 eV the levels moved by 0.3% of the gap on average, the relaxation energies by 1.5% of their mean and the barriers by 5% of theirs. In narrower gaps those were 1.3%, 7% and 27%, the last mostly in a few cases. Cross-sections typically moved under twofold, but at worst by over 10⁵ (in Ge). By the later, fuller set of those repeats, about one in nine distances between the minima, and one in seven Huang–Rhys factors, moved by 10% or more. Searching 26 crossings in all coordinates changed their barriers by about 20% of their mean, and lowered 5 by over 0.1 eV. In a small cell, VASP's HSE06 repeated 172 sums of the two relaxation energies to 0.3% of their mean in the wider gaps, and to 0.5% in the narrower. In one more it ended in another electronic state, and was 55% higher. A barrier that rests on an extended curve is rough. Searching 61 defects again, with three times the random moves, found a lower state at 7 of their 183 stable charges (4%).", "definitions": "Q is the mass-weighted distance along the straight line from the higher charge's minimum (x = 0) to the lower's (x = 1). A charge's relaxation energy is its energy at the other's structure above its own minimum. Its phonon energy is from the cell's curvature along Q about that minimum, and its Huang–Rhys factor counts the phonons in its relaxation. A barrier on the curves is the least classical energy at which the two states meet, with the carrier at its band's edge. Tunnelling or a crossing off the line can make a real activation energy far lower, and a repulsive centre's field adds to it. Marcus's is (released − λ)²/4λ, for the mean relaxation energy λ, where the two are within twofold. A capture is inverted if it releases more than the final charge's relaxation energy. Light's energies are vertical ones, between the level and that band's edge. They're given where they lie in the gap and both charges keep the carrier on the defect, and don't show that it glows. A width is at half height, for a Gaussian. It takes one vibration along the line for all those in the cell, and so is narrower than they would give wherever soft and stiff ones both take part. A cross-section is for direct capture by many phonons alone, into one final structure, and is the coefficient over √(3kT/m), with the density-of-states mass. It leaves out capture through excited or hydrogen-like states, other vibrations, Auger capture and light, so a real one can be far larger. The carrier is taken to be in its band, though many oxides trap holes by themselves. A host's atom between the sites, with an empty site beside it, has sometimes just swung aside by about 1 Å, with its bonds whole. A small v is a vacancy.", "notes_with_values_in_HSE06_unless_they_name_another_method": ["Some of these results are doubtful; see the notes after them."], "band_gap_eV": {"HSE06": 3.02, "DD-r²SCAN": 4.08, "HISS": 4.04, "r²SCAN": 1.79}, "level_above_valence_band_eV": {"HSE06": 0.87, "DD-r²SCAN": 1.53, "HISS": 1.42, "r²SCAN": 0.04}, "distance_between_the_minima_u½Å": {"HSE06": 3.33, "DD-r²SCAN": 3.59, "HISS": 3.71, "r²SCAN": 2.1}, "longest_move_of_an_atom_Å": {"HSE06": 0.22, "DD-r²SCAN": 0.25, "HISS": 0.26, "r²SCAN": 0.12}, "part_of_each_relaxation_energy_from_ions_beyond_the_cell_eV": 0.26, "states": [{"charge": 1, "net_spin_μB": 1, "structure_in_HSE06": "One Sn lies on a 6-fold site of In, with 6 O at 2.04 to 2.13 Å. A 5-fold site of Ga is empty, 3.63 Å from the Sn.", "relaxation_energy_eV": {"HSE06": 0.84, "DD-r²SCAN": 1.05, "HISS": 1.19, "r²SCAN": 0.4}, "phonon_energy_meV": {"HSE06": 23, "DD-r²SCAN": 24, "HISS": 25, "r²SCAN": 18}, "Huang_Rhys_factor": {"HSE06": 29.0, "DD-r²SCAN": 37.0, "HISS": 41.0, "r²SCAN": 11.0}}, {"charge": 0, "net_spin_μB": 2, "structure_in_HSE06": "One Sn lies on a 6-fold site of In, with 6 O at 2.03 to 2.13 Å. A 5-fold site of Ga is empty, 3.63 Å from the Sn.", "relaxation_energy_eV": {"HSE06": 1.1, "DD-r²SCAN": 1.34, "HISS": 1.43, "r²SCAN": 0.43}, "phonon_energy_meV": {"HSE06": 29, "DD-r²SCAN": 29, "HISS": 30, "r²SCAN": 20}, "Huang_Rhys_factor": {"HSE06": 33.0, "DD-r²SCAN": 40.0, "HISS": 43.0, "r²SCAN": 12.0}}], "electron_capture": {"reaction": "Sn_In–v_Ga(+1) + e⁻ → Sn_In–v_Ga(0)", "centre": "attractive", "energy_released_eV": {"HSE06": 2.15, "DD-r²SCAN": 2.55, "HISS": 2.62, "r²SCAN": 1.75}, "barrier_rests_on_an_extended_curve_in": "HSE06, DD-r²SCAN and HISS", "Marcus's_barrier_eV": {"HSE06": 0.36, "DD-r²SCAN": 0.39, "HISS": 0.33, "r²SCAN": 1.08}, "emitted_light_eV": {"HSE06": 1.05, "DD-r²SCAN": 1.21, "HISS": 1.19, "r²SCAN": 1.32}, "its_width_at_0_K_eV": {"DD-r²SCAN": 0.5, "HISS": 0.51, "r²SCAN": 0.34}, "absorbed_light_that_frees_the_carrier_eV": {"HSE06": 2.99, "DD-r²SCAN": 3.61, "HISS": 3.8}, "doubts_on_the_cross_section": "An attractive centre often captures much faster through its hydrogen-like states.", "direct_multiphonon_cross_section_at_300_K_cm²": {"HSE06": 2.5e-17, "DD-r²SCAN": 3.6e-18, "HISS": 5.1e-18, "r²SCAN": 1.3e-23}, "its_range_among_the_hybrids_in_decades": 0.8, "in_HSE06": {"coupling_eV_per_u½Å": 0.0084, "coupling_taken_at": "Sn_In–v_Ga(0)", "Sommerfeld_factor_at_300_K": 6.9, "coefficient_at_300_K_cm³_per_s": 5.9e-10, "cross_section_cm²": {"150 K": 6.2e-18, "450 K": 6.8e-17}, "its_activation_energy_near_300_K_eV": 0.06}}, "hole_capture": {"reaction": "Sn_In–v_Ga(0) + h⁺ → Sn_In–v_Ga(+1)", "centre": "neutral", "energy_released_eV": {"HSE06": 0.87, "DD-r²SCAN": 1.53, "HISS": 1.42, "r²SCAN": 0.04}, "barrier_rests_on_an_extended_curve_in": "DD-r²SCAN and HISS", "barrier_on_the_curves_eV": {"HSE06": 0.0, "HISS": 0.02, "r²SCAN": 0.09}, "Marcus's_barrier_eV": {"HSE06": 0.0, "DD-r²SCAN": 0.02, "HISS": 0.0, "r²SCAN": 0.09}, "emitted_light_eV": {"DD-r²SCAN": 0.48, "HISS": 0.24}, "absorbed_light_that_frees_the_carrier_eV": {"HSE06": 1.97, "DD-r²SCAN": 2.87, "HISS": 2.85, "r²SCAN": 0.47}, "no_cross_section": "No usable electron–phonon coupling was obtained."}, "agreement_between_methods": {"the_level_lies": {"in the gap's lower half": "HSE06, DD-r²SCAN, HISS and r²SCAN"}, "the_lower_barrier_on_the_curves_is": {"the hole's": "HSE06, DD-r²SCAN, HISS and r²SCAN"}, "the_electron's_capture_is": {"inverted": "HSE06, DD-r²SCAN, HISS and r²SCAN"}, "the_hole's_capture_is": {"inverted": "HSE06, DD-r²SCAN and HISS", "not inverted": "r²SCAN"}, "range_of_λ_among_the_hybrids_as_percent_of_its_mean": 29}, "atoms_in_HSE06": {"orbital_that_takes_the_carrier": "By Löwdin's projections at x = 0.5 and one k-point, which can make like atoms differ, it has 65% on O7 (mostly p) and 9% on O11 (mostly p), and 3% on the half of the atoms that is furthest from the defect.", "bonds_and_near_distances_that_change_most_Å_from_+1_to_0": ["Zn1–O7 2.350 → 2.029", "Zn1–O12 1.985 → 2.136", "O7–O1 3.199 → 3.321", "Ga1–O11 2.190 → 2.304", "Zn2–O7 1.988 → 1.887", "O10–O1 4.566 → 4.662", "Ga1–O7 1.878 → 1.791", "Ga2–O11 1.886 → 1.823", "O10–O8 3.040 → 3.098"], "shortest_distances_between_a_vacancy's_neighbours_Å": ["O–O 2.87 → 2.91 (2.61 in the perfect crystal)", "O–O 3.03 → 3.08 (2.72 in the perfect crystal)", "O–O 3.04 → 3.10 (2.72 in the perfect crystal)", "O–O 3.18 → 3.17 (2.91 in the perfect crystal)", "O–O 3.20 → 3.20 (2.85 in the perfect crystal)", "O–O 3.20 → 3.32 (2.85 in the perfect crystal)"], "columns": "atom | place at x = 0, in Å from the defect's middle | move to x = 1, in Å | moments at x = 0 and 1, in μB | Bader charges likewise", "nearest_atoms": ["Sn1 | 0.82 0.47 1.55 | 0.00 0.00 0.00 | 0.00 0.00 | 2.55 2.54", "O1 | -0.73 -0.42 0.58 | -0.01 0.02 0.00 | 0.01 0.02 | -1.26 -1.26", "O2 | 0.94 0.55 -1.94 | -0.01 -0.01 -0.01 | 0.83 0.82 | -0.76 -0.76", "O3 | 2.43 -0.41 0.56 | 0.00 0.00 -0.01 | 0.00 0.00 | -1.31 -1.32", "O4 | 0.86 2.31 0.56 | 0.00 -0.01 -0.01 | 0.00 0.00 | -1.31 -1.32", "O5 | -0.74 1.43 2.57 | 0.00 0.01 0.00 | 0.00 0.00 | -1.31 -1.32", "O6 | 0.87 -1.36 2.57 | -0.01 0.00 -0.01 | 0.00 0.00 | -1.31 -1.32", "O7 | -0.74 -2.56 -1.80 | -0.03 -0.05 -0.10 | -0.78 0.00 | -0.79 -1.30", "O8 | -2.59 0.64 -1.79 | -0.01 0.00 -0.02 | 0.78 0.77 | -0.79 -0.80", "O10 | -0.80 -0.46 -3.98 | 0.01 0.03 -0.10 | 0.00 0.01 | -1.30 -1.31", "Zn1 | -0.86 -2.37 -4.13 | 0.03 -0.01 0.22 | -0.03 0.00 | 1.37 1.37", "Zn2 | -2.53 -3.38 -1.49 | 0.07 0.04 0.00 | -0.02 0.00 | 1.37 1.35", "Ga1 | 0.92 -3.39 -1.50 | -0.10 0.04 -0.04 | -0.01 0.00 | 1.99 1.97", "O11 | 0.83 -3.31 -3.68 | 0.11 -0.04 -0.15 | -0.08 0.00 | -1.30 -1.34", "Ga2 | 2.44 -2.39 -4.02 | 0.04 -0.01 -0.03 | 0.00 0.00 | 1.99 1.99", "O12 | -0.88 -2.45 -6.12 | 0.00 -0.01 0.07 | 0.00 0.00 | -1.30 -1.29"]}, "curves_in_HSE06": {"columns": "x | Q in u½Å | the cell's energy in eV above its own minimum, of Sn_In–v_Ga(+1) | of Sn_In–v_Ga(0). Brackets mark a point that the curve leaves out, as one charge's electrons are changing their state there or before it, and a dash one that wasn't obtained.", "points": ["-1.84 | -6.14 | 2.615 | (3.714)", "-1.37 | -4.58 | 1.412 | (2.466)", "-0.92 | -3.06 | 0.611 | (1.619)", "-0.46 | -1.54 | 0.151 | (1.110)", "0.00 | 0.00 | 0.000 | (0.837)", "0.25 | 0.83 | 0.041 | 0.530", "0.50 | 1.67 | 0.160 | 0.247", "0.75 | 2.50 | 0.344 | 0.064", "1.00 | 3.33 | 0.576 | 0.000", "1.37 | 4.57 | (1.009) | 0.163", "1.70 | 5.68 | (1.577) | 0.632", "2.01 | 6.72 | – | 1.440", "2.31 | 7.71 | – | 2.652"]}, "host_crystal": {"primitive_cell_Å": ["6.6346 0.0248 0.0275", "-1.6479 2.8543 0.0000", "1.6985 0.9806 8.6074"], "supercell_matrix": [[-2, -3, 1], [0, 3, -1], [-1, -3, -1]], "nearest_image_Å": 13.2, "means_over_directions_in_r²SCAN": {"optical_permittivity": 4.05, "static_permittivity": 11.9, "mean_longitudinal_optical_phonon_meV": 70}, "masses_of_one_band_and_valley_in_HSE06": {"electron": {"density_of_states": 0.25, "harmonic_mean": 0.25}, "hole": {"density_of_states": 2.1, "harmonic_mean": 1.7}}}, "notes_on_the_results": {"notes_with_values_in_HSE06_unless_they_name_another_method": ["This Sn_In–v_Ga(+1) lies 0.67 eV above the lowest that was found at that charge, and so is metastable. The level between the two charges' lowest states is at 1.54 eV from the valence band's edge.", "Sn_In–v_Ga(+1) has opposed moments, and may be a broken-symmetry stand-in for its true spin state.", "Sn_In–v_Ga(0) is never the lowest charge (a negative U), by at least 0.23 eV: +1 and -1 are equal at 1.30 eV from the valence band's edge, though their lowest states and its own aren't all on one kind of site.", "In HSE06, DD-r²SCAN and HISS Sn_In–v_Ga(0) changes its electronic state on the way to the conduction band, probably as its remaining hole hops to the carrier's atom. Its curve is extended from before that change.", "In HSE06 the curves leave out one or more points at or between the minima, from where the energy or slope breaks from their trend, so barriers beyond that are less sure."]}, "run_times": ["HSE06 relaxation and search for lower electronic states in our DFT code, 4 runs (167 atoms): 34 to 58 s each on one H100.", "HSE06 in our DFT code: both charges' relaxations, the points of both curves, and the searches for lower electronic states (167 atoms): 332 s on one H100.", "HSE06 relaxation of the perfect supercell, and band edges in the primitive cell, in our DFT code (168 atoms): 20 s on one H200.", "HSE06 electron–phonon couplings with the band edges in our DFT code (167 atoms): 237 s on one H100.", "DD-r²SCAN in our DFT code: both charges' relaxations, the points of both curves, and the searches for lower electronic states (167 atoms): 447 s on one H100.", "DD-r²SCAN relaxation of the perfect supercell, and band edges in the primitive cell, in our DFT code (168 atoms): 27 s on one H200.", "HISS in our DFT code: both charges' relaxations, the points of both curves, and the searches for lower electronic states (167 atoms): 463 s on one H100.", "HISS relaxation of the perfect supercell, and band edges in the primitive cell, in our DFT code (168 atoms): 41 s on one H200.", "r²SCAN in our DFT code: both charges' relaxations, the points of both curves, and the searches for lower electronic states (167 atoms): 1,837 s on 32 vCPUs (AMD EPYC 9755).", "r²SCAN relaxation of the perfect supercell, and band edges in the primitive cell, in our DFT code (168 atoms): 18 s on 32 vCPUs (AMD EPYC)."]}